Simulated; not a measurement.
{"title": "A matched pair for the selective deposition of HfO₂: HfCl₄, with OctSH as the inhibitor, on Ru(0001) and on HfO₂", "precursor": "HfCl₄ [hafnium tetrachloride]", "inhibitor": "OctSH [1-octanethiol]", "co-reactant": "H₂O [water]", "series": ["Selective deposition: HfCl₄ [hafnium tetrachloride], after each inhibitor, on two surfaces. The first is bare Ru(0001), and the second is amorphous HfO₂ with 6.7 OH per nm²"], "method": "Plane-wave PAW DFT, on periodic slabs. Learned potentials quenched any glass and proposed the poses and paths, and r²SCAN+rVV10 refined the lowest, so it gives the structures, bond lengths and charges. The other functionals' energies are single points on those structures, with hybrids only where the slab has a gap. A lower pose or path may exist, and only a few sorts of first reaction were searched. On a layer those were up to three sorts at what is left of the surface, and one attack on the inhibitor.", "known_errors": "Such calculations failed our test of whether they predict a measured selectivity. A kinetic rule, which we fixed beforehand, turned their energies into a call of growth on one surface, on the other, or with no selectivity. It was right for 22 of 50 published cases (44%), where always saying “no selectivity” is right for 25. Of the 25 selective cases it got 6 and had 3 backwards, and it called 9 of the other 25 selective. Where all the functionals agreed it was right for 19 of 38. On 24 further cases it got 11, as does that same guess. This tests the slabs, the energies and that rule together, and says nothing of any one energy's accuracy. The simpler comparisons of rates that are given here weren't tested themselves, and neither they nor the methods' agreement should be read as a forecast of whether or where a film grows. Each surface is one small, ideal patch, which is taken to stay as it is. A rate is that of the most reactive site that was found, however scarce, so a face with few such sites can seem as reactive as one with many. Steps, grain boundaries, dirt, later reactions, the precursor's decomposition in the gas and the growth of nuclei are left out, so a ratio of first steps' rates isn't a film's selectivity. This method's transition states missed our check against measurements: r²SCAN+rVV10 put 18 of 19, mostly of small molecules on silicon and metals, lower against the gas than experiments do, and was off by 0.38 eV on average (76% of their mean size, or 3.7 decades in a rate at 250 °C), and rev-vdW-DF2 by 0.30 eV (59%). A second check judged r²SCAN+rVV10's mean errors by pass marks that we fixed beforehand. Its measurements are mostly of small molecules, and its desorptions mostly of weakly bound ones, near 200 K. The 55 free-energy barriers to desorption from metals were 22% off, mostly too high, which passes, but is no better than guessing one value for all (rev-vdW-DF2 was 30% off, mostly too low, and misses). Without Au and Ag r²SCAN+rVV10's error is 32%, which would miss. The 31 on bare oxides and graphite were 18% off, which passes (rev-vdW-DF2 was 29% off, and misses). The 20 prefactors of desorption were 1.5 decades off, mostly too high, which only just passes, but is no better than guessing one value for all. The 16 free-energy barriers to a first reaction on metals were 26% off, mostly too low, which misses (rev-vdW-DF2 was 26% off, mostly too low, and misses). The 14 free-energy barriers to a layer's decomposition on metals were 51% off, mostly too high, which misses, and is no better than guessing one value for all (rev-vdW-DF2 was 50% off, and misses). The worst was four times too high, in a perfect layer that left its fragments no free site, and 3 more layers gave no value. The 10 chances that a precursor reacts at a collision were 4.2 decades off, too high in 8, which misses, and is no better than guessing one value for all (rev-vdW-DF2 was 4.0 decades off, too high in 8, and misses). About half of those references are our estimates from the dose that saturates a face, whereas the calculation is for its best site. The 12 chances that H₂ or CH₄ reacts at a collision with a metal were 1.6 decades off, too high in 12, which passes (rev-vdW-DF2 was 1.0 decades off, too high in 10, and passes). The 43 full layers' densities were 27% off, which misses. On metals the outcome was right for 42 of 43 molecules that react on heating, and 18 of 27 that leave whole, which misses. Another 5 of its slowest cases hadn't ended. No rate was checked for a precursor of Mo, Ru or Hf, on a native oxide, or for any precursor on a layer.", "definitions": "Energies are electronic ones, in eV, with no zero-point term. A binding energy, a top and a reaction energy count from the surface and the molecule apart, and are negative where they lie lower. A reaction's top is its highest saddle, or what stands in for one, and its products may lie higher still. Its barrier is that top above the whole molecule's bound state, as it's given. No barrier was searched between that state and the gas or a path's start, so the desorption barrier is taken as the binding's size. A reaction's values are those of the site where its path was followed, and its product may lie lower at another. A table of the fastest reaction's rates takes each method's own fastest at each temperature. But on a layer each reaction's way in from the gas was followed too, and gives the top where it's the harder step. A layer's loss counts from the intact layer, with any co-reactant apart. It's that of one of the better-held molecules, so a weaker one may go sooner, and the last ones later. A method that has no value for it is given r²SCAN+rVV10's in the fates. Those and the uptakes are a freshly dosed layer's, before any co-reactant. A star marks what is bound to the surface, and ·H a molecule or ligand that has taken up a hydrogen.", "rates": {"about": "Rates are by transition-state theory, from each named method's energies on r²SCAN+rVV10's structures, with a value for each temperature. The spread is the range of the methods' logarithms. rev-vdW-DF2 and optB88-vdW are close kin, so their agreement shows little. Gases are ideal, with their translation, rigid rotation, symmetry number and spin. Calculated vibrations are r²SCAN+rVV10's harmonic ones, of the whole molecule and of the surface's light atoms that it engages. A small imaginary one counts as real, and any under 50 cm⁻¹ is raised to that. Vibrations from the clean face are r²SCAN+rVV10's harmonic ones for the same sort of state without the inhibitor, so they leave out any entropy that crowding takes. Estimated vibrations come from a rule of ours, which turns a gas's rigid motions into soft vibrations and is fitted to calculated ones, so their prefactors are only typical ones. On 919 calculated states, most of them outside that fit, it misses the free energy's thermal part by 12% on average (about 13-fold in a rate at 280 °C), and by far more with bulky ligands, so it's shifted to match a like calculated state where there is one. Every site is taken to cover 0.2 nm², to match the calculated one, to ignore its neighbours and to trap each molecule that strikes it while it's empty. Desorption follows from that by detailed balance. “At once” marks a constant over kT/h, about 10¹³ s⁻¹, where this theory fails and no spread is given. A reaction's rate is how fast an unreacted site is converted for good, if that were its only reaction. A product can fall back until its by-product leaves, or until a further step uses it up, which is assumed to take a second. Only the time that a site spends unreacted is counted, so a rate can exceed that step's. A reaction with no barrier, whose product lies below the bound molecule, is taken straight from the gas, with no wait as that molecule, so its rate is an upper limit. A layer's group that leaves as a molecule counts as lost only once it's in the gas. An H atom that splits off an arriving molecule on a metal is assumed not to return. The rate includes the wait for a molecule, so it can't exceed the collisions, and methods that all reach that limit may still differ on the barrier. Tunnelling, other conformers and a weakly bound molecule's free gliding are left out, so the spread isn't the whole error. These are single steps on an ideal face, and not rates of growth.", "celsius": [150, 250, 350], "pressures_Pa": {"precursor": 10, "inhibitor": 100, "co-reactant": 100}}, "surfaces": {"Ru(0001)": {"is": "bare Ru(0001)", "work_function_eV": {"r²SCAN+rVV10": 5.15}}, "HfO₂": {"is": "amorphous HfO₂ with 6.7 OH per nm²", "note": "This is one patch of 1.2 nm² of one glass, whose sites differ from each other and from other patches'.", "slab's_band_edges_from_the_vacuum_eV": {"r²SCAN+rVV10": {"highest_filled": -5.69}, "HSE06-D3(BJ)": {"highest_filled": -6.39, "lowest_empty": -1.07}}}}, "precursor_on_the_clean_surfaces": {"Ru(0001)": {"whole_molecule": {"held_by": "4 bonds between its Hf and the face's Ru and 3 bonds between its Cl and the face's Ru", "shortest_distances_Å": {"its Hf to the face's Ru": 2.54, "its Cl to the face's Ru": 2.45}, "its_most_stretched_bond": "Hf–Cl, by 10%", "bader_charge_of_the_bound_molecule_e": -0.32, "binding_energy_eV": {"r²SCAN+rVV10": -2.91, "rev-vdW-DF2": -2.4, "optB88-vdW": -2.38, "spread": "0.53 eV (18%)"}, "vibrations": "calculated", "desorption": {"log10_prefactor_per_second_at_250_C": 17.1, "log10_rate_constant_per_second": {"r²SCAN+rVV10": [-16.3, -9.9, -5.6], "rev-vdW-DF2": [-10.2, -5.0], "optB88-vdW": [-9.9, -4.7, -1.2]}}}, "fastest_reaction_by_r²SCAN+rVV10_at_250_C": {"equation": "HfCl₄ → HfCl₃* + Cl*", "doubts": ["Some of these results are doubtful; see the notes after them."], "sort": "scission of its Hf–Cl bond", "lengths_at_its_top_Å": {"Hf–Cl, parting": 4.21}, "bader_charge_of_the_gas's_atoms_at_its_end_e": -0.28, "reaction_energy_eV": {"r²SCAN+rVV10": -2.92, "rev-vdW-DF2": -2.41, "optB88-vdW": -2.32, "spread": "0.60 eV (21%)"}, "vibrations": "calculated", "log10_prefactor_per_second_at_250_C": 12.7, "notes_on_the_results": {"doubts": ["By r²SCAN+rVV10 at 250 °C its product mostly falls back, so its rate rests on the assumed further step, and would be higher if that is quicker, as when its parts move apart on the metal or one of them desorbs.", "Its saddle is very loose, or another motion's."]}}}, "HfO₂": {"cell": "1.19 nm², 105 atoms before the gas, 1×1 k-points and 540 eV", "whole_molecule": {"held_by": "2 bonds between its Hf and the face's O, 1 bond between its Cl and the face's Hf and 2 hydrogen bonds between its Cl and the face's H", "shortest_distances_Å": {"its Hf to the face's O": 2.13, "its Cl to the face's Hf": 2.75, "its Cl to the face's H": 2.24}, "its_most_stretched_bond": "Hf–Cl, by 9%", "bader_charge_of_the_bound_molecule_e": -0.12, "binding_energy_eV": {"r²SCAN+rVV10": -2.85, "rev-vdW-DF2": -2.36, "optB88-vdW": -2.59, "HSE06-D3(BJ)": -3.03, "ωB97M-V": -3.01, "spread": "0.67 eV (24%)"}, "vibrations": "calculated", "desorption": {"log10_prefactor_per_second_at_250_C": 17.6, "log10_rate_constant_per_second": {"r²SCAN+rVV10": [-15.0, -8.7, -4.5], "rev-vdW-DF2": [-9.2, -4.1, -0.6], "optB88-vdW": [-11.9, -6.3, -2.5], "HSE06-D3(BJ)": [-17.2, -10.5, -6.0], "ωB97M-V": [-16.9, -10.3, -5.9], "spread": [8.0, 6.4, 5.4]}}}, "fastest_reaction_by_r²SCAN+rVV10_at_250_C": {"equation": "O–H* + HfCl₄ → O–HfCl₃* + HCl", "sort": "exchange of its Cl with the face's O–H", "lengths_at_its_top_Å": {"O–H, parting": 1.39, "H–Cl, forming": 1.43, "Hf–O, forming": 1.88}, "reaction_energy_with_the_by_product_in_the_gas_eV": {"r²SCAN+rVV10": -1.53, "rev-vdW-DF2": -1.23, "optB88-vdW": -1.38, "HSE06-D3(BJ)": -1.68, "ωB97M-V": -1.65, "spread": "0.45 eV (29%)"}, "desorption_barrier_of_the_by_product_eV": {"r²SCAN+rVV10": 0.39, "rev-vdW-DF2": 0.37, "optB88-vdW": 0.41, "HSE06-D3(BJ)": 0.42, "ωB97M-V": 0.34, "spread": "0.08 eV (21%)"}, "vibrations": "calculated", "log10_prefactor_per_second_at_250_C": 12.5}, "other_reactions": [{"equation": "HfCl₄ → HfCl₃* + Cl*", "r²SCAN+rVV10": {"reaction_energy_eV": -2.65}, "notes_on_the_results": {"doubts": ["At 250 °C its product mostly falls back."]}}]}}, "inhibitor_on_the_clean_surfaces": {"Ru(0001)": {"doubts": ["Some of these results are doubtful; see the notes after them."], "whole_molecule": {"held_by": "2 bonds between its S and the face's Ru", "shortest_distances_Å": {"its S to the face's Ru": 2.3}, "bader_charge_of_the_bound_molecule_e": -0.07, "binding_energy_eV": {"r²SCAN+rVV10": -2.66, "rev-vdW-DF2": -2.24, "optB88-vdW": -2.25, "spread": "0.42 eV (16%)"}, "vibrations": "calculated", "desorption": {"log10_prefactor_per_second_at_250_C": 20.3, "log10_rate_constant_per_second": {"r²SCAN+rVV10": [-11.7, -5.6], "rev-vdW-DF2": [-6.7, -1.5, 1.9], "optB88-vdW": [-6.8, -1.6, 1.9]}}}, "fastest_reaction_by_r²SCAN+rVV10_at_250_C": {"equation": "OctSH → C₈H₁₇S* + H*, by S–H scission", "doubts": ["Some of these results are doubtful; see the notes after them."], "sort": "scission of its S–H bond", "bader_charge_of_the_gas's_atoms_at_its_end_e": -0.61, "reaction_energy_eV": {"r²SCAN+rVV10": -3.98, "rev-vdW-DF2": -3.48, "optB88-vdW": -3.44, "spread": "0.54 eV (14%)"}, "vibrations": "calculated", "notes_on_the_results": {"doubts": ["No barrier was found on the path to its product, so its rate is an upper limit.", "Its reaction energy is that of a lower form of the product, to which no way was calculated."]}}, "other_reactions": [{"equation": "OctSH → C₈H₁₇S* + H*, by C–H scission", "doubts": ["Some of these results are doubtful; see the notes after them."], "r²SCAN+rVV10": {"reaction_energy_eV": -2.89}, "notes_on_the_results": {"doubts": ["Its reaction energy is that of a lower form of the product, to which no way was calculated."]}}], "notes_on_the_results": {"doubts": ["The bound molecule comes within 2.2 Å of its periodic image, so its energy includes that contact."]}}, "HfO₂": {"cell": "2.39 nm², 210 atoms before the gas, 1×1 k-points and 540 eV", "whole_molecule": {"held_by": "1 bond between its S and the face's Hf", "shortest_distances_Å": {"its S to the face's Hf": 2.94}, "bader_charge_of_the_bound_molecule_e": 0.03, "binding_energy_eV": {"r²SCAN+rVV10": -1.53, "rev-vdW-DF2": -1.27, "HSE06-D3(BJ)": -1.76, "ωB97M-V": -1.65}, "vibrations": "calculated", "desorption": {"log10_prefactor_per_second_at_250_C": 19.5, "log10_rate_constant_per_second": {"r²SCAN+rVV10": [2.5, 5.8, 8.0], "rev-vdW-DF2": [5.6, 8.3, 10.1], "optB88-vdW": [0.9, 4.5, 6.9], "HSE06-D3(BJ)": [-0.3, 3.5, 6.1], "ωB97M-V": [1.1, 4.6, 7.0], "spread": [5.9, 4.8, 4.0]}}}, "fastest_reaction_by_r²SCAN+rVV10_at_250_C": {"equation": "OH* + OctSH → C₈H₁₇S* + H₂O", "doubts": ["Some of these results are doubtful; see the notes after them."], "sort": "condensation of its S–H with the face's O–H group", "lengths_at_its_top_Å": {"S–H, parting": 1.59, "H–O, forming": 1.31, "Hf–S, forming": 2.83}, "reaction_energy_with_the_by_product_in_the_gas_eV": {"r²SCAN+rVV10": -0.26, "rev-vdW-DF2": -0.06, "optB88-vdW": -0.33, "HSE06-D3(BJ)": -0.6, "ωB97M-V": -0.36, "spread": "0.54 eV (208%)"}, "desorption_barrier_of_the_by_product_eV": {"r²SCAN+rVV10": 0.95, "rev-vdW-DF2": 0.84, "optB88-vdW": 0.92, "HSE06-D3(BJ)": 0.87, "ωB97M-V": 0.93, "spread": "0.11 eV (12%)"}, "vibrations": "calculated", "log10_prefactor_per_second_at_250_C": 12.2, "notes_on_the_results": {"doubts": ["Its rate has the by-product leave before the product takes its settled form. If the two go together, the reaction may last more readily than its rate says, by up to 1.4 decades in r²SCAN+rVV10 at 250 °C.", "A path with a saddle 0.16 eV lower was passed over, for its poorer product or its other stages."]}}, "other_reactions": [{"equation": "OctSH → C₈H₁₇S* + H*, by S–H scission", "doubts": ["Some of these results are doubtful; see the notes after them."], "r²SCAN+rVV10": {"reaction_energy_eV": -1.16}, "notes_on_the_results": {"doubts": ["At 250 °C its product mostly falls back.", "Its product is only a shoulder just past the saddle, and no settled form of it was found."]}}]}}, "inhibitor_layers": {"Ru(0001)": {"form": "a layer of C₈H₁₇S from OctSH, held by S–Ru bonds (OctSH → C₈H₁₇S* + ½ H₂)", "molecules_in_the_cell": 9, "molecules_per_nm2": 5.7, "height_Å": 13.1, "bonds_to_the_face": {"S–Ru": {"for_each_molecule": 3.0, "mean_Å": 2.38}}, "share_of_the_face_hidden_from_above": 0.99, "widest_opening_from_above_Å": 0.4, "widest_opening_with_one_missing_Å": 2.5, "energy_of_adding_the_first_eV": {"r²SCAN+rVV10": -3.48, "rev-vdW-DF2": -3.05, "optB88-vdW": -3.08, "spread": "0.43 eV (12%)"}, "loss_by_heat": {"equation": "C₈H₁₇S* → C₈H₁₇* + S*", "doubts": ["Some of these results are doubtful; see the notes after them."], "reaction_energy_eV": {"r²SCAN+rVV10": 0.49, "rev-vdW-DF2": 0.42, "optB88-vdW": 0.37, "spread": "0.12 eV (24%)"}, "vibrations": "calculated and estimated", "log10_rate_of_crossing_its_top_per_molecule_per_second": {"r²SCAN+rVV10": [4.2, 6.0, 7.1], "rev-vdW-DF2": [5.4, 6.9, 7.9], "optB88-vdW": [5.4, 6.9, 8.0], "spread": [1.2, 0.9, 0.9]}, "notes_on_the_results": {"doubts": ["By r²SCAN+rVV10 at 250 °C its product mostly falls back, so its rate of crossing is an upper limit on its decomposing by this path.", "In C₈H₁₇S* → C₈H₁₇* + S* nothing was followed to the gas. Its products lie where the path ended, which may be far above their lowest places. So the molecule may decompose nearly as fast as it crosses that top.", "The layer is crowded, in that its weakest molecule gains 1.1 eV less than a lone one in r²SCAN+rVV10. Any one molecule's loss can relieve that, so a fast loss may only thin the layer."]}}, "loss_by_H₂O": {"equation": "C₈H₁₇S* + H₂O → OctSH + OH*", "doubts": ["Some of these results are doubtful; see the notes after them."], "note": "In r²SCAN+rVV10 its top is crossed far faster than this, and the rate is set by the escape of what leaves.", "reaction_energy_with_the_by_product_adsorbed_eV": {"r²SCAN+rVV10": 1.61, "rev-vdW-DF2": 1.64, "optB88-vdW": 1.52, "spread": "0.12 eV (7%)"}, "reaction_energy_with_the_by_product_in_the_gas_eV": {"r²SCAN+rVV10": 2.78, "rev-vdW-DF2": 2.59, "optB88-vdW": 2.93, "spread": "0.34 eV (12%)"}, "the_same_with_the_product_settled_to_a_lower_form_which_the_rates_do_not_use_eV": {"r²SCAN+rVV10": 2.42, "rev-vdW-DF2": 2.25, "optB88-vdW": 2.61, "spread": "0.36 eV (15%)"}, "vibrations": "calculated", "notes_on_the_results": {"doubts": ["The layer is crowded, in that its weakest molecule gains 1.1 eV less than a lone one in r²SCAN+rVV10. Any one molecule's loss can relieve that, so a fast loss may only thin the layer."]}}}, "HfO₂": {"height_Å": 8.6, "bonds_to_the_face": {"S–Hf": {"for_each_molecule": 1.6, "mean_Å": 2.61}}, "share_of_the_face_hidden_from_above": 1.0, "widest_opening_from_above_Å": 0.0, "widest_opening_with_one_missing_Å": 0.5, "face's_protons_left_in_the_cell": {"O–H": 3}, "energy_of_adding_the_first_eV": {"r²SCAN+rVV10": -0.59, "rev-vdW-DF2": -0.44, "optB88-vdW": -0.72, "HSE06-D3(BJ)": -0.98, "ωB97M-V": -0.67, "spread": "0.54 eV (92%)"}, "loss_by_heat": {"equation": "C₈H₁₇S* + H* → OctSH", "doubts": ["Some of these results are doubtful; see the notes after them."], "reaction_energy_with_the_by_product_in_the_gas_eV": {"r²SCAN+rVV10": 1.24, "rev-vdW-DF2": 1.11, "optB88-vdW": 1.56, "HSE06-D3(BJ)": 1.23, "ωB97M-V": 1.45, "spread": "0.45 eV (36%)"}, "vibrations": "calculated", "log10_rate_per_molecule_per_second": {"r²SCAN+rVV10": [3.5, 6.7, 8.7], "rev-vdW-DF2": [4.5, 7.5, 9.2], "optB88-vdW": [2.7, 5.5], "HSE06-D3(BJ)": [7.2, 8.8], "ωB97M-V": [0.7, 4.4, 6.9]}, "notes_on_the_results": {"doubts": ["The layer is crowded, in that its weakest molecule gains 0.5 eV less than a lone one in r²SCAN+rVV10. Any one molecule's loss can relieve that, so a fast loss may only thin the layer."]}}, "loss_by_H₂O": {"equation": "C₈H₁₇S* + H₂O → OctSH + OH*", "doubts": ["Some of these results are doubtful; see the notes after them."], "reaction_energy_with_the_by_product_in_the_gas_eV": {"r²SCAN+rVV10": 0.23, "rev-vdW-DF2": 0.32, "optB88-vdW": 0.7, "HSE06-D3(BJ)": 0.38, "ωB97M-V": 0.38, "spread": "0.47 eV (204%)"}, "vibrations": "calculated", "notes_on_the_results": {"doubts": ["The layer is crowded, in that its weakest molecule gains 0.5 eV less than a lone one in r²SCAN+rVV10. Any one molecule's loss can relieve that, so a fast loss may only thin the layer."]}}, "notes_on_the_results": {"doubts": ["At 200 °C, with the inhibitor at 100 Pa and what it gives off at 0.1 Pa, this layer's free energy is about 0.6 eV a cell above that of a layer of 4 molecules, by r²SCAN+rVV10 and a lone molecule's thermal terms. So it would fill only with more of the inhibitor, or less of that gas."]}}}, "precursor_on_a_full_layer": {"Ru(0001)": {"note": "These take the layer as given, though r²SCAN+rVV10 doesn't show it to stay at 150 or 250 or 350 °C.", "whole_molecule": {"held_by": "no bond or hydrogen bond, going by distances", "shortest_distances_Å": {"its Hf to an inhibitor's H": 2.88}, "height_of_its_Hf_above_the_undisturbed_layer's_highest_heavy_atom_Å": 3.5, "bader_charge_of_the_bound_molecule_e": -0.04, "binding_energy_eV": {"r²SCAN+rVV10": -0.29, "rev-vdW-DF2": -0.26, "optB88-vdW": -0.41, "spread": "0.15 eV (52%)"}, "vibrations": "estimated", "desorption": {"log10_rate_constant_per_second": {"r²SCAN+rVV10": ["at once", "at once", "at once"], "rev-vdW-DF2": ["at once", "at once", "at once"], "optB88-vdW": [12.9, "at once", "at once"]}}}}, "HfO₂": {"note": "These take the layer as given, though r²SCAN+rVV10 doesn't show it to stay at 150 or 250 or 350 °C.", "cell": "1.19 nm², with 225 atoms in the slab and its layer, 1×1 k-points and a cutoff of 540 eV", "whole_molecule": {"held_by": "no bond or hydrogen bond, going by distances", "shortest_distances_Å": {"its Hf to an inhibitor's H": 3.0}, "height_of_its_Hf_above_the_undisturbed_layer's_highest_heavy_atom_Å": 1.6, "bader_charge_of_the_bound_molecule_e": 0.0, "binding_energy_eV": {"r²SCAN+rVV10": -0.38, "rev-vdW-DF2": -0.33, "HSE06-D3(BJ)": -0.44, "ωB97M-V": -0.44}, "vibrations": "estimated", "desorption": {"log10_rate_constant_per_second": {"r²SCAN+rVV10": ["at once", "at once", "at once"], "rev-vdW-DF2": ["at once", "at once", "at once"], "optB88-vdW": [11.7, 12.6, "at once"], "HSE06-D3(BJ)": [12.5, "at once", "at once"], "ωB97M-V": [12.6, "at once", "at once"]}}}}}, "precursor_on_a_layer_with_one_molecule_missing": {"Ru(0001)": {"note": "These take the layer as given, though r²SCAN+rVV10 doesn't show it to stay at 150 or 250 or 350 °C.", "doubts": ["Some of these results are doubtful; see the notes after them."], "whole_molecule": {"held_by": "no bond or hydrogen bond, going by distances", "shortest_distances_Å": {"its Hf to an inhibitor's H": 3.04}, "height_of_its_Hf_above_the_undisturbed_layer's_highest_heavy_atom_Å": 3.0, "bader_charge_of_the_bound_molecule_e": -0.05, "binding_energy_eV": {"r²SCAN+rVV10": -0.35, "rev-vdW-DF2": -0.31, "optB88-vdW": -0.48, "spread": "0.17 eV (49%)"}, "vibrations": "estimated", "desorption": {"log10_rate_constant_per_second": {"r²SCAN+rVV10": ["at once", "at once", "at once"], "rev-vdW-DF2": ["at once", "at once", "at once"], "optB88-vdW": [12.1, 13.0, "at once"]}}}, "notes_on_the_results": {"doubts": ["The whole precursor also has a lower state between the inhibitors. The rates don't wait in it, and so may be too high where it's cool.", "The search met a form of the layer that lies 0.45 eV below the one that it was given, and its energies count from that."]}}, "HfO₂": {"note": "These take the layer as given, though r²SCAN+rVV10 doesn't show it to stay at 150 or 250 or 350 °C.", "cell": "1.19 nm², with 201 atoms in the slab and its layer, 1×1 k-points and a cutoff of 540 eV", "whole_molecule": {"held_by": "no bond or hydrogen bond, going by distances", "shortest_distances_Å": {"its Cl to an inhibitor's H": 2.93}, "height_of_its_Hf_above_the_undisturbed_layer's_highest_heavy_atom_Å": 0.7, "bader_charge_of_the_bound_molecule_e": 0.01, "binding_energy_eV": {"r²SCAN+rVV10": -0.41, "rev-vdW-DF2": -0.36, "optB88-vdW": -0.55, "HSE06-D3(BJ)": -0.47, "ωB97M-V": -0.46, "spread": "0.19 eV (46%)"}, "vibrations": "estimated", "desorption": {"log10_rate_constant_per_second": {"r²SCAN+rVV10": [12.9, "at once", "at once"], "rev-vdW-DF2": ["at once", "at once", "at once"], "optB88-vdW": [11.2, 12.3, 12.9], "HSE06-D3(BJ)": [12.2, 13.0, "at once"], "ωB97M-V": [12.3, "at once", "at once"]}}}, "notes_on_the_results": {"doubts": ["The whole precursor binds more strongly once it has entered between the inhibitors, which is listed as a reaction."]}}}, "comparison": {"about": "These are calculated steps on ideal slabs, and no forecast of whether or where a film grows, even where the methods agree. A rule that we built on such steps called 22 of 50 published cases of selective deposition rightly (44%), where always saying “no selectivity” gets 25. What follows comes from the same states as the rates above. The precursor's uptake is how often an empty site gains it for at least a second. Where the bound molecule stays that long, every collision is assumed to count, less any that a calculated saddle before that state turns back. Otherwise it's the collisions times the chance of its likeliest reaction that leaves its central atom there. It has a range where a product can fall back or carry that atom off, or where the whole molecule, if it ignored its neighbours, would fill most sites but leaves within a second, as the further step that uses that state up takes a second or no time. Where r²SCAN+rVV10 has a by-product leave within that second, its calculated exit is the further step, and gives no range. By our own criterion the inhibitor stays where a lone molecule takes the layer's form within 100 s at 100 Pa, and then can't return to the gas within a second. A form that loses an H to a metal, or an acidic one to a bare metallic nitride's N or a metal's adsorbed O (whose hop to the metal is assumed), stays instead unless it's over 0.2 eV uphill in free energy, with that H adsorbed or gone as H₂ at 0.1 Pa, and always where we lack the H's energy. The layer is then taken to be complete, unless heat removes one of its molecules, or takes one over the top of a scission on a metal (other than a β hydrogen's), within a second, which may only thin it, and the precursor then has no rate. Nor has it where a form that wouldn't last crosses such a top, or loses one of two fragments other than H, sooner than it returns to the gas. Otherwise, where no form stays the surface is taken to be clean, though a few molecules may still break there, and where only another form does, whose layer wasn't calculated, the precursor has no rate. A layer is full by our own cut-off on what a further molecule gains, and a missing molecule's site is as it was before the inhibitor came. Further bonds, cross-links and reactions of a molecule's leftover ligands are left out, and only a few sorts of loss were searched. A form that has given off a by-product is assumed not to return, though on a hydroxylated oxide it might, by taking a neighbouring OH's proton.", "the_inhibitor's_fate": {"Ru(0001)": {"r²SCAN+rVV10": ["thins or decomposes", "thins or decomposes", "thins or decomposes"], "rev-vdW-DF2": ["thins or decomposes", "thins or decomposes", "thins or decomposes"], "optB88-vdW": ["thins or decomposes", "thins or decomposes", "thins or decomposes"]}, "HfO₂": {"r²SCAN+rVV10": ["thins or decomposes", "thins or decomposes", "thins or decomposes"], "rev-vdW-DF2": ["thins or decomposes", "thins or decomposes", "thins or decomposes"], "HSE06-D3(BJ)": ["thins or decomposes", "thins or decomposes", "thins or decomposes"], "ωB97M-V": ["thins or decomposes", "thins or decomposes", "thins or decomposes"]}}, "log10_of_the_precursor's_uptake_on_Ru(0001)_over_that_on_HfO₂": {"without the inhibitor": {"r²SCAN+rVV10": [0.0, 0.0, 0.0], "rev-vdW-DF2": [0.0, 0.0, 0.0], "optB88-vdW": [0.0, 0.0, 0.0], "spread": [0.0, 0.0, 0.0]}}, "at_250_C": {"the inhibitor": "By r²SCAN+rVV10, on Ru(0001) the inhibitor thins or decomposes, and on HfO₂ it thins or decomposes. On Ru(0001) heat breaks up a better-held molecule of the layer in very roughly 10^-6 s (C₈H₁₇S* → C₈H₁₇* + S*, +0.5 eV), though its fragments may rejoin. What that leaves can differ from the calculated gap. On HfO₂ heat removes a better-held molecule of the layer in about 10^-7 s (C₈H₁₇S* + H* → OctSH, +1.2 eV). What that leaves can differ from the calculated gap. On HfO₂ H₂O removes a better-held molecule of the layer in about 10^-4 s (C₈H₁₇S* + H₂O → OctSH + OH*, +0.2 eV), which may only thin it, as it's crowded. What that leaves can differ from the calculated gap.", "without the inhibitor": "By r²SCAN+rVV10, on Ru(0001) the precursor binds by 2.9 eV and stays, and is assumed to be taken up at every collision, which is an upper limit, as any barrier on its way in is left out. On HfO₂ the precursor binds by 2.8 eV and stays, and is assumed to be taken up at every collision, which is an upper limit, as any barrier on its way in is left out. Its calculated uptake is within tenfold on the two by all 3 methods. It's over 1 s⁻¹ on both by all 3 methods."}}}